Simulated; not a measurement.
{"formula": "Hf4AlC2Bi", "space_group": "P-6m2", "property": "optical response and colour of a metal", "method": {"name": "r²SCAN", "program": "dft", "known_error": "In our tests on 21 metals, its reflectance near 633 nm missed the measured one by 4 percentage points in the median, but by 19 to 28 in copper, TiN and AuAl₂, and in an earlier test by 38 in VN."}, "notes": ["The spectrum is that of independent particles, without local fields or spin–orbit coupling. The free electrons' damping isn't calculated, but taken as 0.1 eV. The transitions between bands are smeared by 0.1 eV, and their lifetimes, which would smooth peaks and dips, are left out.", "A reflectance is a flat surface's at normal incidence, and the colour is that of its mirror reflection in daylight. They and ε are means over polarisations. The film is free-standing and has that mean ε, and the sunlight is AM1.5G. The sphere is far smaller than the wavelength, and a value for a range is a mean over photon energy.", "The lowest plasmon is taken as the first energy at which ε₁ rises through zero with an ε₂ under 2, or under 5 if that zero is sharp. The strongest peak of energy loss can lie far higher. Over 8 eV ε₁ often grazes zero, so the plasmon can be many eV wide, and another zero could have counted. Its energy hasn't been tested against measurement."], "values": {"unscreened_plasma_energy_of_free_electrons_eV": 4.47, "least_unscreened_plasma_energy_over_polarisations_eV": 1.95, "polarisation_of_plasmon_and_onset": "across c", "lowest_plasmon_eV": 18.74, "interband_onset_eV": null, "reflectance_percent": {"450 nm": 42, "550 nm": 52, "633 nm": 53, "650 nm": 55}, "permittivity_at_633_nm": {"ε1": 0.45, "ε2": 15}, "interband_ε2": {"0.5 eV": 63, "0.75 eV": 47, "1 eV": 28, "1.25 eV": 25, "1.5 eV": 22, "2 eV": 16, "3 eV": 11, "5 eV": 11}, "colour_CIELAB": {"L*": 77, "a*": -3, "b*": 9, "C*": 10}, "sunlight_absorbed_by_an_opaque_piece_percent": 43, "daylight_through_a_10_nm_film_percent": 28, "width_of_hyperbolic_range_eV": 0.0, "absorption_of_a_small_sphere_in_water_um2_per_um3": {"400 to 700 nm": 18, "700 to 1350 nm": 5.4}, "mean_interband_ε2_from_800_to_2500_nm": 35}, "structure": {"cell": {"a": 3.342, "c": 14.312}, "sites": [["Hf", "2g", 0, 0, 0.3305], ["Hf", "2h", "1/3", "2/3", 0.1607], ["Al", "1a", 0, 0, 0], ["C", "2i", "2/3", "1/3", 0.2475], ["Bi", "1d", "1/3", "2/3", 0.5]], "relaxed_in": "r²SCAN", "starting_structure": "a calculated one from the Open Quantum Materials Database"}, "ground_state": {"method": "r²SCAN", "program": "dft", "energy_above_hull_meV_per_atom": 50, "magnetic_order": "none"}, "notes_on_the_results": {"notes": ["The free electrons' plasma energy is 4.47 eV (5.3 across c and 1.9 along c). The plasmon is given for light polarised across c, where the crystal conducts best. That polarisation's ε₁ first rises through zero at 2.78 eV, but with an ε₂ of 9.5 that is too damped to count as a plasmon. The lowest zero that is sharp, or has little loss, is the plasmon at 18.74 eV.", "For light polarised across c, the ε₂ of the transitions between bands is already over 1 at 0.3 eV, the lowest energy that is looked at, so no onset is given. A clear window, in which it stays under 1 just above the plasmon, is looked for only where the plasmon lies under 5 eV.", "At 633 nm, by axis, ε is −5.0 + 13i across c and 11 + 19i along c. Depending on the polarisation, it reflects 56% across c and 48% along c, a contrast of 8 points.", "The absorption of a small sphere of it in water has no strong, clear peak between 0.5 and 5 eV, but rises to 48 μm² per μm³ by 5 eV. The sphere's plasmon needs ε₁ near −3.5 and a small ε₂.", "From 1.05 eV to 2.77 eV, ε₁ is negative for one polarisation and positive for another, and that is the widest of several such stretches. But to count as hyperbolic it has to be larger in size than ε₂ in both, and no such range is 0.05 eV wide. Within that stretch it comes nearest at 1.76 eV, where ε is −9.2 + 17i across c and 8.8 + 16i along c."]}, "run_times": {"this_property": ["r²SCAN single point with independent-particle optics (8 atoms, 507 k-points, 129 bands, k·p interpolation between the k-points): 1.9 min on 4 vCPUs (AMD EPYC)."]}}